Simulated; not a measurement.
{"formula": "LiWO3", "space_group": "C2/m", "property": "relaxed structure and formation energy", "method": {"name": "r²SCAN+U (U = 3 eV on W)", "program": "dft", "known_error": "On oxides and halides with a U in our tests, it missed measured formation enthalpies by 0.03 eV per atom and volumes by 1% on average. Its competing phases and elements may have used any of our builds. Put on one zero, their energies agreed within 0.13 meV per atom in nine of ten, but about one magnetic run in fifty ended in another state."}, "notes": ["The values with spin–orbit coupling rest on a further run, with no atom moved. All the others leave it out.", "The hull is built from a list of measured and predicted phases of these elements, in the same method. Most of those were relaxed by a learned potential and then loosely by DFT, which in a few left the potential's cell as it was.", "The energies of the metals with a U, and of O₂, F₂ and Cl₂, each have a shift that is fitted to measured formation enthalpies.", "A label such as O1 counts that element's sites, in the structure's order.", "The formation energy is relative to bcc Li, W's fitted energy and O₂'s fitted energy.", "Our list of phases has no other structure of this formula, so none was compared.", "The formation energy isn't corrected for spin–orbit coupling.", "In our tests on oxides, the gap in r²SCAN with a U missed measured ones by 0.5 eV on average, and was about as often too wide as too narrow."], "caution": "Some of these results are doubtful; see the notes after them.", "values": {"formation_energy_eV_per_atom": -2.197, "energy_above_hull_meV_per_atom": 58, "band_gap_eV": 1.93, "gap_is_direct": false, "least_direct_gap_eV": 2.01, "density_g_per_cm3": 7.0, "volume_Å3_per_atom": 11.33, "magnetic_order": "none", "band_gap_with_spin_orbit_eV": 1.89, "least_direct_gap_with_spin_orbit_eV": 1.96, "dimensions_of_bonding": 3, "is_polar": false, "nearest_neighbours_Å": {"W–O": 1.89, "Li–O": 1.95}, "neighbours": {"Li": "4 O (2 at 1.95, 1 at 1.96 and 1 at 1.99 Å) [LiO₄ tetrahedron, angles 99 to 119°]", "W": "6 O (2 at 1.89, 2 at 1.99 and 2 at 2.07 Å) and 1 W at 2.58 Å [WO₆ octahedron, angles 77 to 99°]", "O1": "2 Li at 1.96 and 1.99 Å and 2 W at 1.99 Å", "O2": "2 W at 1.89 and 2.07 Å and 1 Li at 1.95 Å"}, "shortest_distances_of_other_pairs_Å": {"Li–Li": 2.57, "Li–W": 3.33}, "lowest_mixture_of_other_formulas": [{"formula": "Li2WO4", "space_group": "I4_1/amd", "share_of_atoms": 0.7, "formation_energy_eV_per_atom": -2.369, "structure_is_from": "the Materials Project"}, {"formula": "WO2", "space_group": "P4_2/mnm", "share_of_atoms": 0.3, "formation_energy_eV_per_atom": -1.988, "structure_is_from": "the Materials Project"}], "energy_above_that_mixture_meV_per_atom": 58}, "structure": {"cell": {"a": 5.123, "b": 8.638, "c": 5.471, "beta": 110.61}, "sites": [["Li", "4i", 0.1578, 0, 0.3623], ["W", "4g", 0, 0.3509, 0], ["O", "4i", 0.2558, 0, 0.7424], ["O", "8j", 0.233, 0.3238, 0.8016]], "relaxed_in": "r²SCAN+U (U = 3 eV on W)", "before_relaxation": {"source": "a calculated one from the Alexandria database", "space_group": "C2/m", "cell": {"a": 5.293, "b": 9.447, "c": 5.354, "beta": 113.53}, "sites": [["Li", "4i", 0.1555, 0, 0.354], ["W", "4g", 0, 0.3356, 0], ["O", "4i", 0.2818, 0, 0.7628], ["O", "8j", 0.2292, 0.325, 0.7931]]}}, "notes_on_the_results": {"notes": ["DFT reaches this structure both by itself and after a learned potential has taken the relaxation's first steps. No distortion of lower symmetry was looked for, except any that an order of spins or orbitals brings, so the crystal may be unstable against one.", "Through its 4 O, Li shares an edge with 1 Li, and corners with 8 W. Through its 6 O, W shares edges with 3 W, and corners with 8 Li.", "The relaxed crystal is itself among the listed phases, one from Alexandria.", "No moments survive from a start with parallel spins.", "Occupations of the d shells' natural orbitals, out of 1 for each spin, with U = 3 eV on W: W, 0.61, 0.38, 0.34, 0.29 × 2 in both spins.", "The band gap is indirect, from the zone-boundary point k = (0, 0, 0.5) to the zone-boundary point k = (0.5, 0.5, −0.5). The least direct gap lies at the zone-boundary point k = (0, 0, 0.5). Here k is in the reciprocal axes of the conventional cell.", "A U works against bonds between atoms of Mo or W, and favours moments in their place. In our tests on real crystals that kept such bonds, the U raised the energies above the hull of four oxides of the type A₂Mo₃O₈ by 90 to 125 meV per atom, but those of two other oxides by under 40. There are such bonds in this crystal, whose energy above the hull may therefore be much too high, unless the competing phases have them too."]}, "run_times": {"relaxation_and_ground_state": ["The learned potential PET-MAD, first guess at the structure, which DFT may not use (10 atoms): 17 s on 4 vCPUs (Intel Xeon).", "r²SCAN+U single point, 21 runs: from 6 s (10 atoms, 100 k-points, light settings) to 23 s (10 atoms, 240 k-points, spin-polarised, light settings) on 4 vCPUs (Intel Xeon), summing to 5.2 min.", "r²SCAN+U single point, 12 runs (spin-polarised): from 5 s (20 atoms, 147 k-points, light settings) to 32 s (20 atoms, 120 k-points, light settings) on 16 vCPUs, summing to 2.4 min.", "r²SCAN+U relaxation, 3 runs (10 atoms): from 12 s (84 k-points, 2 steps) to 28 s (100 k-points, 11 steps) on 4 vCPUs (Intel Xeon), summing to 55 s.", "r²SCAN+U relaxation, 8 runs: from 8 s (20 atoms, 48 k-points, 2 steps) to 33 s (20 atoms, 48 k-points, spin-polarised, 16 steps) on 16 vCPUs, summing to 2.5 min.", "r²SCAN+U search for the lowest filling of the orbitals (10 atoms, 3×3×3 k-mesh, spin-polarised, light settings): 51 s on 4 vCPUs (Intel Xeon).", "r²SCAN+U single point with band energies (10 atoms, 360 k-points, bands at 152 k-points): 5 s on 16 vCPUs (AMD EPYC).", "r²SCAN+U single point with band energies, 2 runs (10 atoms, 360 k-points): 22 s (bands at 25 k-points) and 22 s (bands at 17 k-points) on 4 vCPUs (Intel Xeon).", "r²SCAN+U+SOC single point with band energies (10 atoms, 63 k-points, bands at 11 k-points): 4 s on 16 vCPUs (AMD EPYC).", "Together these used 1.9 vCPU-hours."]}}